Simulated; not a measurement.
{"film": "amorphous In–Ga–Zn oxide (In:Ga:Zn = 1:2:1)", "defect": "one H in an oxygen vacancy", "method": "Plane-wave PAW DFT in VASP 6.6.1, with the potentials In_d, Ga_d_GW, Zn, O and H, at 450 eV, in a periodic amorphous cell of about 72 metal atoms, made self-consistent at the one k-point (¼, ¼, ¼). Each run begins with a rough one in PBEsol, which in a charged cell gives a BRMIX warning, as it starts from neutral atoms. Every run is a single point at a structure that r²SCAN relaxed in our DFT code, in a cell that a learned potential had quenched. A defect's structure is a minimum from a search about one site. It needn't be the lowest there, nor its charge the stable one. The cell has one defect for about 100 O, and a uniform background cancels any charge. Its O are matched to the perfect film's by the least movement, which also names any vacant site, and a distance from the defect is from the nearest of that site and its H. r²SCAN and LAK are meta-GGAs, and HSE06 is a screened hybrid. A shift is a core electron's binding energy, as XPS sees it, less its element's mean in the perfect cell. An initial-state shift has no hole, and is that of the depth of r²SCAN's 1s level, for the metals too. A shift with the hole comes from the cost in total energy of taking an electron from one atom's O 1s, In 3d, Ga 2p or Zn 2p shell and out of the cell, while the valence electrons relax, without spin, and the atoms and the other core electrons are held. That cost less the 1s level's depth is set against its mean over eight O, or two atoms of that metal, drawn at random from the perfect cell, and the difference is added to the initial-state shift. A defect's cell is aligned with the perfect one on the levels of the half of the atoms that lie furthest from the defect. The atoms described are any hydroxyl's O, the nearest metal to any H on metal and, where electrons are trapped, the nearby metal or pair of metals whose spheres gain most s electrons in r²SCAN. Beside an H, those must also match the metals that hold the electrons in our DFT code. If that leaves no O or no metal, the most changed one is added, which is that within 4 Å whose 1s level the defect moves most, up or down. In, Ga and Zn count as bonded to O within 2.65, 2.35 and 2.5 Å, and to H within 2.45, 2.2 and 2.25, and H to O within 1.3.", "film's_making": "The film is modelled by 8 cubic, periodic and stoichiometric cells of 171 atoms, with no surface and no hydrogen of their own. A learned potential cooled each from a melt, at 10 K/ps from 1,900 to 700 K, at no pressure. r²SCAN relaxed the cells to zero pressure, though a cube keeps a shear stress of about 1 GPa, and aged them: it put a vacancy (neutral, and +2) or a proton at each O, or a hydride beside each metal atom, relaxed, undid that and relaxed again, and kept any form that was over 0.04 eV lower with no O–O or metal–metal bond. A wider search can still find lower ones. A sputtered or ALD film isn't made so, and its structure may differ.", "known_errors": "An initial-state shift can have the wrong sign beside a defect: in our first 450 or so defects, r²SCAN's hole added 0.4 to 1.0 eV at a hydroxyl, and took 0.3 to 1.0 eV from a metal with trapped electrons, 0.2 ± 0.1 from a hydride's metal and 0.1 ± 0.2 from an O beside a vacancy. Beside a charged defect that was alone, with no free carriers, the shifts would be roughly 0.2 eV higher for each positive charge and lower for each negative one, which can be 100% of them, and that isn't added. The few drawn atoms leave the zero of the shifts with a hole unsure by about 0.04 eV, or 8% of a shift of 0.5 eV. In five defects' cells, a cutoff of 600 eV or four k-points moved r²SCAN's shifts by at most 0.01 eV, or 2% of their mean size. Between gases, such shifts were within about 5% of those of PySCF with all electrons, though each metal had only two or three gases. No larger cell was tried, and no second code has repeated a film.", "lab_check": "Against hydroxyls' measured O 1s shifts in eight crystalline hydroxides and oxyhydroxides, r²SCAN's were 14% (0.16 eV) off on average, mostly too small, which passes our bar of 25%. LAK's and HSE06's were 12% off. In amorphous InGaZnO₄, ZnGa₂O₄ and ZnAl₂O₄, seven separations of O 1s from a metal's line, less the same in that metal's own oxide, were 92% (0.23 eV) off in r²SCAN, which misses that bar, though the sources themselves scatter by 0.1 to 0.3 eV. The shifts of metal–metal bonds in GaSe and InSe had the right sign and were 33% too small, but are too few for a test. No shift at a vacancy or a hydride was checked.", "series": "XPS shifts: single H atoms in oxygen vacancies in amorphous In–Ga–Zn oxide (In:Ga:Zn = 1:2:1)", "cell": {"name": "cell 5, site 157", "atoms_with_no_defect": "In18 Ga36 Zn18 O99", "side_Å": 13.03, "film's_density_g/cm³": 5.66}, "charge": "+1", "hydrogen_is": "H on metal", "metals_about_the_vacant_site_in_the_perfect_film": "In2GaZn", "atoms_within_4_Å_of_the_defect_or_described_below,_by_their_numbers_in_this_cell,_xyz_in_Å": "the vacant site: 0.02 -0.25 -0.42; H 170: 0.00 0.00 0.00; Zn 68: -1.16 1.26 -0.05; In 2: 1.14 -0.03 1.61; In 13: 0.65 -2.36 -0.84; Ga 33: -0.32 0.22 -2.87; O 103: -0.11 -1.59 -2.71; O 132: -1.55 1.27 -1.94; O 166: 1.32 1.04 -2.43; O 147: 1.24 -2.16 1.26; O 165: -2.61 0.42 0.90; O 154: 2.78 0.75 0.58; O 149: 2.63 -1.75 -1.07; O 74: 0.77 1.96 2.29; O 134: -0.37 -0.73 3.03; O 145: -0.78 3.10 0.44; In 7: 3.12 0.23 -1.38; O 168: -1.31 -3.21 -1.00; Ga 19: -2.13 -0.32 2.54; O 161: -2.13 -2.33 1.63; Ga 28: -2.83 -2.71 -0.08; Zn 58: 1.08 3.46 1.10; O 87: -3.65 -1.38 -1.06", "atoms": [{"line": "O 1s of atom 132", "is": "the most changed O within 4 Å", "neighbours_(and_how_many_O_each_metal_has)": "Ga at 1.85 Å (4 O), Ga at 1.87 Å (4 O), Zn at 1.92 Å (3 O)", "from_the_defect_Å": 2.66, "in_the_perfect_film": "Ga at 1.83 Å (4 O), Ga at 1.90 Å (5 O), Zn at 1.92 Å (4 O)", "moved_from_there_Å": 0.08, "initial-state_shift_in_r²SCAN_eV": 0.29, "of_which_the_change_from_the_perfect_film_eV": 0.41, "shift_with_the_hole_eV": {"r²SCAN": 0.36, "LAK": 0.37, "HSE06": 0.37}}, {"line": "Zn 2p of atom 68", "is": "the nearest metal to an H on metal", "neighbours": "O at 1.92, 1.93 and 1.95 Å; H at 1.71 Å; nearest metal Ga at 3.12 Å", "from_the_defect_Å": 1.71, "in_the_perfect_film": "O at 1.92, 1.93, 1.96 and 1.99 Å; nearest metal Ga at 2.90 Å", "moved_from_there_Å": 0.09, "initial-state_shift_in_r²SCAN_eV": 0.53, "of_which_the_change_from_the_perfect_film_eV": 0.68, "shift_with_the_hole_eV": {"r²SCAN": 0.1, "LAK": 0.03, "HSE06": 0.08}}], "other_atoms_within_4_Å": {"columns": "the atom (and its neighbours), its distance from the defect in Å, its initial-state shift in r²SCAN, and the change in that from the perfect film, in eV", "rows": ["In 2 (5 O and 1 H, was 6 O) 1.97 -0.03 0.26", "In 13 (5 O, was 6 O) 2.24 0.29 0.61", "Ga 33 (4 O, was 5 O) 2.51 -0.07 0.12", "O 103 (InGa2, was InGa2Zn) 2.66 0.81 0.20", "O 166 (InGa2) 2.72 0.44 0.36", "O 147 (In4) 2.79 0.42 0.40", "O 165 (Ga2Zn) 2.80 -0.06 0.01", "O 154 (In2Zn) 2.93 -0.52 0.13", "O 149 (In3) 3.09 -0.23 0.35", "O 74 (InGaZn) 3.10 -0.29 -0.02", "O 134 (In3Ga, was In2Ga) 3.14 -0.07 0.19", "O 145 (InZn3) 3.23 0.39 0.03", "In 7 (5 O) 3.29 0.31 0.17", "O 168 (InGa2Zn) 3.29 0.08 -0.01", "Ga 19 (5 O) 3.34 -0.02 0.11", "O 161 (In2Ga2) 3.55 0.20 0.07", "Ga 28 (4 O) 3.78 -0.44 -0.24", "Zn 58 (4 O) 3.78 0.42 -0.01", "O 87 (Ga2Zn) 3.89 -0.29 -0.13"]}, "initial-state_shifts_in_r²SCAN_of_the_cell's_98_O": {"mean_change_from_the_perfect_film_of_the_13_within_4_Å_eV": 0.15, "greatest_eV": {"here": 1.06, "at_the_same_sites_in_the_perfect_film": 1.03}, "number_over_+0.8_eV": {"here": 6, "at_the_same_sites_in_the_perfect_film": 4}}, "rough_addition_to_the_shifts_beside_the_defect_if_it_were_alone,_with_no_background_or_free_carriers,_as_a_point_charge_in_the_film's_calculated_static_permittivity_eV": 0.21, "mean_seconds_for_one_hole_on_16_vCPUs,_with_the_last_two_starting_from_r²SCAN's_orbitals": {"the start in PBEsol": 258, "r²SCAN": 437, "LAK": 416, "HSE06": 2662}, "run_times": ["r²SCAN ground state, with core levels and field gradients, in VASP, 2 runs (171 atoms): 551 to 837 s each on 16 vCPUs (AMD EPYC).", "single points with a core hole in r²SCAN, then LAK, then HSE06, in VASP, 2 runs (171 atoms): 3,580 to 3,970 s each on 16 vCPUs (AMD EPYC, Intel Xeon).", "LAK ground state, with core levels and field gradients, in VASP (171 atoms): 846 s on 16 vCPUs (Intel Xeon).", "HSE06 ground state, with core levels and field gradients, in VASP (171 atoms): 3,610 s on 16 vCPUs (Intel Xeon)."]}